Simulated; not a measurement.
{"formula": "Dy2Ti3Si4", "space_group": "P4_12_12", "property": "magnetic ground state among collinear orders", "method": {"name": "r²SCAN", "program": "our DFT code", "known_error": "On metals with no moment on V to Ni or in an f shell in our tests, it told rightly whether a magnet has a net moment or is an antiferromagnet in 4 of 7, gave moments to 7 of 18 that have no magnetic order, and made weak magnets' moments several times too large. Its competing phases and elements may have used any of our builds. Put on one zero, their energies agreed within 0.13 meV per atom in nine of ten, but about one magnetic run in fifty ended in another state."}, "notes": ["The moments are spins alone, and a site's is that within a sphere whose radius is about 0.4 of its atom's shortest bond.", "A label such as Ti1 counts that element's sites, in the structure's order.", "Dy is calculated as trivalent, with its 4f electrons held in the core, so their moment and levels are left out. Its PAW file is pslibrary's, regenerated with an added f projector that was set by agreement with VASP.", "r²SCAN can give a metal moments that are too large, or that the real one lacks, and can choose the wrong order."], "caution": "Some of these results are doubtful; see the notes after them.", "structure": {"cell": {"a": 7.044, "c": 12.929}, "sites": [["Dy", "8b", 0.0007, 0.3405, 0.0338], ["Ti", "4a", 0.6718, 0.6718, 0], ["Ti", "8b", -0.0082, 0.8469, 0.124], ["Si", "8b", 0.0475, 0.7096, 0.9357], ["Si", "8b", 0.1299, 0.204, 0.8162]], "relaxed_in": "r²SCAN", "starting_structure": "a measured one from the Crystallography Open Database"}, "values": {"magnetic_order_without_4f_moments": "ferromagnetic", "kind_of_order_is_decided_in_this_method": true, "net_moment_without_4f_moments_μB_per_formula_unit": 1.38, "magnetisation_without_4f_moments_T": 0.1, "site_moments_without_4f_moments_μB": {"Dy": 0.04, "Ti1": 0.53, "Ti2": 0.17}, "spin_polarisation_at_fermi_level_percent_without_4f_moments": -6, "list_of_orders": [{"order": "parallel spins", "energy_meV_per_magnetic_atom": 0}, {"order": "spins opposed in 1/4 of the Ti1–Ti1 pairs at 4.91 Å and half at 7.04 Å", "energy_meV_per_magnetic_atom": 18.0}, {"order": "spins opposed in 3/4 of the Ti1–Ti1 pairs at 4.91 Å and none at 7.04 Å (0.4 μB on Ti)", "energy_meV_per_magnetic_atom": 18.8}, {"order": "spins opposed in all of the Ti1–Ti1 pairs at 4.91 Å and none at 7.04 Å (0.4 μB on Ti)", "energy_meV_per_magnetic_atom": 18.9}]}, "ground_state": {"method": "r²SCAN", "program": "our DFT code", "energy_above_hull_meV_per_atom": 0}, "notes_on_the_results": {"notes": ["By their coarse meshes of k-points, the list's energies can be several meV off.", "The polarisation is averaged over about 0.1 eV, and is negative since it favours the minority spin.", "This is the lowest state found from ten collinear starts. The list's distances and energies, per magnetic atom, are from rougher runs with fewer k-points, on the structure relaxed from parallel spins. With the two compared states relaxed and with the full k-points, the best other state lies 17.1 meV per magnetic atom higher. The list leaves out further states, from +19.5 up. The atoms that count as magnetic here are 1/3 of the Ti."]}}